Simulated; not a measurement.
{"material": "amorphous N₄₇Mo₃₆Si₁₇", "nominal_atomic_percent": {"Mo": 36.0, "N": 47.0, "Si": 17.0}, "how_its_cells_were_made": "The learned potential PET-MAD-S 1.6 cooled 6 melts of about 100 atoms (starting temperature 2600 to 3000 K) at 57 to 67 K/ps, with its pressure corrected to DFT's, to 45% of their starting temperature, and then to 300 K in a few ps. VASP, in r²SCAN at one k-point, without spin, then relaxed each glass's atoms and volume at 0 K. Springs keep nitrogen atoms from pairing while a cell is hot, so a real melt might lose that nitrogen as gas. So fast a quench leaves more disorder than a real glass has, and the composition may really crystallise or unmix. A quench can leave far fewer Si–N bonds than a sputtered film has.", "cell": "Number 5 of 5. One cell's values scatter about the glass's.", "atoms_in_the_cell": {"Mo": 37, "N": 48, "Si": 17}, "structure": {"method": "A learned potential's quench, relaxed in r²SCAN by VASP.", "cubic_cell_side_angstrom": 10.644, "positions_angstrom": {"Mo": [[2.81, 2.02, 6.16], [4.34, 0.03, 5.46], [10.42, 7.95, 7.92], [0.67, 0.43, 7.2], [9.46, 2.41, 7.0], [3.64, 7.62, 2.02], [5.09, 9.78, 2.7], [0.6, 1.68, 1.32], [0.13, 2.36, 9.53], [6.77, 1.12, 7.29], [5.48, 2.31, 4.85], [0.47, 5.23, 0.3], [0.31, 1.51, 4.45], [9.0, 7.59, 0.22], [0.99, 6.77, 5.66], [4.07, 6.09, 10.02], [8.65, 0.26, 1.32], [9.23, 8.34, 5.33], [0.17, 9.61, 10.38], [2.41, 8.85, 7.3], [7.44, 3.74, 7.03], [4.52, 7.85, 5.05], [3.11, 8.66, 10.12], [8.67, 0.33, 5.53], [2.43, 9.01, 4.36], [7.66, 7.09, 8.52], [2.22, 10.21, 1.79], [2.88, 2.07, 3.69], [1.82, 6.43, 8.78], [6.72, 9.09, 5.06], [5.42, 7.7, 7.7], [9.73, 5.04, 8.82], [2.48, 3.66, 9.27], [10.61, 9.76, 2.99], [8.82, 10.53, 8.08], [10.14, 6.97, 3.14], [0.94, 4.11, 7.16]], "N": [[8.99, 4.29, 2.83], [4.47, 1.01, 10.02], [2.38, 10.37, 6.06], [7.28, 0.71, 9.46], [3.58, 7.67, 8.43], [3.96, 5.68, 1.23], [0.45, 8.25, 4.4], [6.26, 2.9, 8.52], [5.71, 7.85, 1.63], [5.92, 6.55, 9.53], [9.09, 2.39, 4.93], [4.26, 1.03, 7.49], [2.58, 1.45, 1.35], [0.84, 2.33, 6.22], [8.91, 3.08, 8.94], [5.13, 9.18, 6.5], [0.19, 6.0, 7.38], [9.81, 0.97, 2.68], [1.9, 1.51, 8.83], [4.47, 3.35, 6.47], [2.45, 5.14, 5.78], [0.94, 2.92, 3.07], [1.23, 3.4, 0.3], [8.98, 5.39, 0.21], [3.44, 5.16, 8.3], [7.6, 2.85, 0.71], [0.83, 5.51, 3.86], [6.29, 7.05, 4.14], [3.11, 6.9, 3.8], [5.47, 9.15, 9.76], [5.17, 6.12, 6.33], [6.8, 2.55, 3.33], [3.81, 4.11, 3.48], [1.34, 8.47, 9.06], [6.49, 5.11, 2.0], [10.02, 9.67, 6.57], [7.24, 4.51, 5.2], [9.97, 0.74, 10.59], [4.95, 2.92, 1.3], [7.61, 7.46, 6.33], [4.55, 0.91, 3.6], [8.27, 7.28, 2.22], [3.89, 9.46, 1.15], [6.39, 0.39, 1.34], [7.86, 5.33, 7.98], [6.54, 0.59, 5.35], [1.73, 0.17, 3.65], [9.04, 8.79, 9.21]], "Si": [[3.92, 4.99, 6.66], [4.81, 4.45, 2.06], [6.67, 6.73, 2.51], [4.57, 2.69, 8.16], [6.73, 6.13, 5.51], [3.73, 2.27, 0.3], [7.5, 2.43, 9.68], [8.22, 8.93, 2.94], [6.33, 7.92, 10.63], [2.62, 5.24, 4.06], [0.11, 4.37, 2.7], [0.96, 7.75, 1.28], [8.03, 4.46, 1.35], [8.08, 3.45, 4.05], [6.38, 2.1, 1.76], [5.88, 0.08, 10.3], [3.25, 0.39, 8.87]]}}, "density": {"method": "The volume that VASP's r²SCAN gave after the learned potential's quench.", "known_error": "Against 31 measured amorphous metals it was 3% high on average, and its root-mean-square error in a change was 9%.", "g_per_cm3": 6.47}, "resistivity": {"method": "Calculated by the Kubo–Greenwood formula, in r²SCAN without spin, by our plane-wave PAW DFT code, at 500 eV on a shifted 3×3×3 mesh. The formula's delta function is broadened to a half-width of 0.1 eV at 1/e of its height. The conductivity is averaged over the axes. The structure is VASP's relaxed one, with no thermal motion, so the temperature enters only by the Fermi function. Spin–orbit coupling, localisation beyond the cell, and a real sample's impurities, voids and surfaces are left out.", "known_error": "Our check covered only alloys that are at least half metal, which this isn't. One paper's six films of Ta, W or Mo, with over half Si and N, came out at 0.4 to 1.1 of their measured values.", "cautions": ["Some of these results are doubtful; see the notes after them."], "at_300_k_microohm_cm": 538.0, "at_other_broadenings_microohm_cm": {"0.05 eV": 669.0, "0.2 eV": 467.0, "0.4 eV": 408.0}, "notes_on_the_results": {"cautions": ["In this cell, the program found no broadening at which the conductivity is level at 300 K.", "Halving or doubling the broadening changes it by over a fifth, so it isn't converged."]}}, "density_of_states": {"method": "Our sums over the same levels, in r²SCAN without spin, by our plane-wave PAW DFT code, each broadened by exp(−x²/s²) with s = 0.15 eV, and counting both spins.", "known_error": "It wasn't checked against measurements. A measured Sommerfeld coefficient is larger than the bare one, by the electrons' coupling to vibrations and spins.", "at_the_fermi_level_per_ev_and_atom": 0.28}, "run_times": ["r²SCAN ground state and Kubo–Greenwood sums in our DFT code (102 atoms): 119 s on 16 vCPUs (AMD EPYC)."]}